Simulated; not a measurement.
{"formula": "Ir4Zn2InSn", "space_group": "P4/mmm", "property": "relaxed structure and formation energy", "method": {"name": "r²SCAN", "program": "our DFT code", "known_error": "On alloys and other crystals with few anions or none in our tests, it missed measured formation enthalpies by 0.05 eV per atom and volumes by 1.5% on average. Its competing phases and elements may have used any of our builds. Put on one zero, their energies agreed within 0.13 meV per atom in nine of ten, but about one magnetic run in fifty ended in another state."}, "notes": ["A learned potential took the relaxation's first steps, and DFT finished it. No distortion of lower symmetry was looked for, except any that an order of spins or orbitals brings, so the crystal may be unstable against one.", "The values with spin–orbit coupling rest on a further run, with no atom moved. All the others leave it out. In our tests on six compounds, our DFT code and VASP differed by 0.01 eV per atom on average in the coupling's effect on the formation energy.", "The hull is built from a list of measured and predicted phases of these elements, in the same method. Most of those were relaxed by a learned potential and then loosely by DFT, which in a few left the potential's cell as it was.", "In our tests the cohesive energies of 22 transition metals missed by 0.4 eV per atom on average, and a compound carries its elements' errors in proportion.", "The states at the Fermi level are averaged over about 0.1 eV.", "A label such as Zn1 counts that element's sites, in the structure's order.", "Our list of phases has no other structure of this formula, so none was compared.", "r²SCAN puts grey tin, the reference for Sn, about 0.1 eV per atom too far below white tin, the metal (against the real difference in Mehl et al., arXiv:2010.07168). So a metal's formation energy can be about 0.1 eV too high for each Sn atom, as our fit to measured intermetallics also finds, with a wide scatter. That changes its energy above the hull only where elemental Sn is a competing phase."], "values": {"formation_energy_eV_per_atom": -0.198, "energy_above_hull_meV_per_atom": 46, "cohesive_energy_eV_per_atom": 4.84, "band_gap_eV": 0.0, "states_at_fermi_level_per_eV_per_atom": 0.16, "unenhanced_sommerfeld_coefficient_mJ_per_K2_per_mol_of_atoms": 0.39, "density_g_per_cm3": 15.48, "volume_Å3_per_atom": 15.2, "magnetic_order": "none", "formation_energy_with_spin_orbit_eV_per_atom": -0.171, "band_gap_with_spin_orbit_eV": 0.0, "states_at_fermi_level_with_spin_orbit_per_eV_per_atom": 0.16, "dimensions_of_bonding": 3, "is_polar": false, "nearest_neighbours_Å": {"Ir–Sn": 2.69, "Ir–Zn": 2.69, "Ir–In": 2.72}, "neighbours": {"Ir": "4 Zn (2 at 2.69 and 2 at 2.72 Å), 2 Sn at 2.69 Å, 2 In at 2.72 Å and 6 Ir (1 at 3.08, 4 at 3.12 and 1 at 3.17 Å)", "Zn1": "8 Ir at 2.69 Å, 4 Sn at 3.12 Å and 2 In at 3.12 Å", "Zn2": "8 Ir at 2.72 Å, 4 In at 3.12 Å and 2 Sn at 3.12 Å", "In": "8 Ir at 2.72 Å and 6 Zn at 3.12 Å", "Sn": "8 Ir at 2.69 Å and 6 Zn at 3.12 Å"}, "lowest_mixture_of_other_formulas": [{"formula": "IrZn", "space_group": "C2/m", "share_of_atoms": 0.328, "formation_energy_eV_per_atom": -0.24, "structure_is_from": "OQMD"}, {"formula": "Ir3In3Sn4", "space_group": "Im-3m", "share_of_atoms": 0.312, "formation_energy_eV_per_atom": -0.346, "structure_is_from": "our own calculations"}, {"formula": "Ir3Zn", "space_group": "Imm2", "share_of_atoms": 0.281, "formation_energy_eV_per_atom": -0.122, "structure_is_from": "OQMD"}, {"formula": "Ir2ZnIn2", "space_group": "Immm", "share_of_atoms": 0.078, "formation_energy_eV_per_atom": -0.282, "structure_is_from": "Alexandria"}], "energy_above_that_mixture_meV_per_atom": 46}, "structure": {"cell": {"a": 4.411, "c": 6.248}, "sites": [["Ir", "4i", 0, 0.5, 0.2463], ["Zn", "1a", 0, 0, 0], ["Zn", "1d", 0.5, 0.5, 0.5], ["In", "1b", 0, 0, 0.5], ["Sn", "1c", 0.5, 0.5, 0]], "relaxed_in": "r²SCAN", "before_relaxation": {"source": "a calculated one from the Open Quantum Materials Database", "space_group": "P4/mmm", "cell": {"a": 4.454, "c": 6.298}, "sites": [["Ir", "4i", 0, 0.5, 0.2461], ["Zn", "1a", 0, 0, 0], ["Zn", "1d", 0.5, 0.5, 0.5], ["In", "1b", 0, 0, 0.5], ["Sn", "1c", 0.5, 0.5, 0]]}}, "notes_on_the_results": {"notes": ["The formation energy is relative to fcc Ir, hcp Zn, tetragonal In and grey Sn.", "No lower state came from starting with parallel spins."]}, "run_times": {"relaxation_and_ground_state": ["The learned potential PET-MAD, first guess at the structure, which DFT may not use (8 atoms): 12 s on 4 vCPUs (AMD EPYC).", "Our DFT code, r²SCAN single point, 5 runs (8 atoms): from 8 s (256 k-points, light settings) to 16 s (720 k-points) on 4 vCPUs (AMD EPYC), summing to 58 s.", "Our DFT code, r²SCAN relaxation (8 atoms, 294 k-points, 4 steps): 13 s on 4 vCPUs (AMD EPYC).", "Our DFT code, r²SCAN single point with band energies (8 atoms, 392 k-points, bands at 186 k-points): 20 s on 4 vCPUs (AMD EPYC).", "Our DFT code, r²SCAN single point with density of states (8 atoms, 245 k-points, 1,960-point k-mesh for the density of states): 18 s on 4 vCPUs (AMD EPYC).", "Our DFT code, r²SCAN+SOC single point with density of states (8 atoms, 245 k-points, 1,960-point k-mesh for the density of states): 22 s on 16 vCPUs (AMD EPYC).", "Together these used 14 vCPU-minutes."]}}